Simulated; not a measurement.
{"material": "Sc2Ni", "space_group": "Fd-3m (227)", "method": "Plane-wave PAW DFT in our DFT code, on a perfect, fully ordered crystal, which may really be disordered, or stable only at another pressure or temperature. The main method, r²SCAN, relaxed it at 0 K within its space group, and searched its primitive cell for a lower electronic or magnetic state. Its Fermi surface is in r²SCAN, PBEsol, LAK (the meta-GGA of Lebeda, Aschebrock and Kümmel) and HSE06, all from that structure and any moments, with no further search. Spin–orbit coupling is left out unless it's named. The interpolated bands were cut into sheets at a row of energies, for a thermal mean at 295 K, and Chambers's formula was summed over the electrons' semiclassical orbits on them, without magnetic breakdown. Except in any section on phonons, the scattering isn't calculated. Every state is assumed to have either the same mean free path λ or the same relaxation time, whose size then cancels from the weak-field Hall coefficient. In r²SCAN, PBEsol and LAK the sheets are the program's coarser ones, since the run with the usual ones failed. The Hall tensors for assumed scattering in r²SCAN, PBEsol, LAK and HSE06, at 295 K, and any bands' parts of them, come instead from further runs, in which our own code summed the weak-field limit of Chambers's formula over the sheets' triangles, with no orbits. Those sheets were cut at the usual accuracy. In r²SCAN, PBEsol and LAK that sum took a denser row of energies, since its terms change sharply with energy.", "definitions": "The Hall tensor R is that of E = (R B) × J, and is negative for electrons. Its mean is a third of its trace. The Hall density is 1/|eR|, from that mean, and counts the carriers only for a single round pocket. ρλ is the resistivity times an equal path, and its mean is that of the mean conductivity. The Hall mobility is the size of the mean R over the mean resistivity, so in an anisotropic metal it mixes directions. It's left out where the anisotropy is extreme, or puts it above the mobility for every choice of axes. The ballistic conductance is per area of the named plane. x lies along a, y in the plane of a and b, and z at right angles to both.", "tests": "Our tests, as shares of a Hall tensor's largest component (or of 0.5e-10 m³/C, if that is more), for assumed scattering: in the main method, finer meshes and sheets moved about 4,000 metals' tensors at 0 K by a median 0.3%, about one in 100 by over 10%, and the worst by 56%. Our own sum over the triangles stands in for the orbits where the usual sheets failed, where ρλ differs over tenfold between directions, or where the tensors at 0 and 295 K lie very far apart. In PBEsol, VASP with BoltzTraP2 repeated 131 cells of up to 8 atoms within a median 2.5% for equal paths and 5% for equal times, though a tenth were over about 20% off, and the worst 73%. The finer settings moved the mean transverse magnetoresistance at 100 T nm by a median 0.3% of itself and up to 20%, where it's over 0.001%. HSE06's k-mesh is twice as coarse as the others', and neither it nor the phonons' meshes were tested.", "lab_check": "Our Hall coefficients missed their lab check, which was fixed beforehand for equal paths. In 15 nonmagnetic compounds at room temperature, two of them silicides and none an aluminide, the main method's differed from the measured ones by a median 59%, with one sign wrong, and 5 of 14 elements' signs were wrong too. For equal times the compounds' differed by 57%, with no sign wrong. With the phonons' own scattering they differed by 39%, with no sign wrong, in the 14 that gave a value. Most of the measurements are of films or were read off figures, and three doubtful ones were left out. Other studies of three of our worst misses, which we looked for only afterwards, differ from those used by up to tenfold and lie nearer to ours, so these figures may overstate our errors up to twofold.", "series": ["The Ni–Sc system: Hall coefficients", "Crystals in Fd-3m with 4+12 Sc and 8 X in the primitive cell: Hall coefficients"], "doubts": ["Some of these results are doubtful; see the notes after them."], "with_the_phonons'_scattering": "Its phonons weren't calculated, so its stability is unchecked too.", "Hall_coefficient_at_295_K_for_assumed_scattering_1e-10_m3_C": {"r²SCAN": {"equal_mean_free_paths": 0.742, "equal_relaxation_times": 11.8}, "PBEsol": {"equal_mean_free_paths": 5.17, "equal_relaxation_times": 25.3}, "LAK": {"equal_mean_free_paths": 1.37, "equal_relaxation_times": 9.13}, "HSE06": {"equal_mean_free_paths": 2.05, "equal_relaxation_times": 7.76}}, "its_mean_for_equal_paths": {"sign": "All 4 methods with a value have it positive, though they share that assumption.", "range_across_methods_1e-10_m3_C": 4.43, "as_percent_of_their_mean_size": 190.0}, "from_that_mean": {"r²SCAN": {"sign": "as of holes", "Hall_density_1e22_per_cm3": 8.41, "Hall_density_per_atom": 1.54, "Hall_mobility_for_each_nm_of_path_cm2_V_s": 0.199}, "PBEsol": {"sign": "as of holes", "Hall_density_1e22_per_cm3": 1.21, "Hall_density_per_atom": 0.221, "Hall_mobility_for_each_nm_of_path_cm2_V_s": 0.744}, "LAK": {"sign": "as of holes", "Hall_density_1e22_per_cm3": 4.55, "Hall_density_per_atom": 0.832, "Hall_mobility_for_each_nm_of_path_cm2_V_s": 0.468}, "HSE06": {"sign": "as of holes", "Hall_density_1e22_per_cm3": 3.05, "Hall_density_per_atom": 0.558, "Hall_mobility_for_each_nm_of_path_cm2_V_s": 0.791}}, "by_band_in_r²SCAN_for_equal_paths": {"about": "The bands near the Fermi level, upwards in energy, but for those with next to no part. Two that a screw axis sticks together on a face of the zone count as one.", "bands": [{"percent_of_the_conductivity": 0.0, "part_of_the_mean_Hall_coefficient_1e-10_m3_C": 0.012}, {"percent_of_the_conductivity": 21.8, "part_of_the_mean_Hall_coefficient_1e-10_m3_C": 4.46}, {"percent_of_the_conductivity": 24.4, "part_of_the_mean_Hall_coefficient_1e-10_m3_C": 4.65}, {"percent_of_the_conductivity": 37.7, "part_of_the_mean_Hall_coefficient_1e-10_m3_C": -4.66}, {"percent_of_the_conductivity": 16.0, "part_of_the_mean_Hall_coefficient_1e-10_m3_C": -3.7}, {"percent_of_the_conductivity": 0.0, "part_of_the_mean_Hall_coefficient_1e-10_m3_C": -0.011}]}, "magnetoresistance": {"about": "The rise of the resistivity in a field, in % and to no finer than 0.001, for equal paths. It depends only on the field times the path. A mean is over fields and currents along x, y and z. These values have no lab check.", "transverse_mean": {"r²SCAN": {"100 T nm": 2.2, "1000 T nm": 51.0}, "PBEsol": {"100 T nm": 2.7, "1000 T nm": 57.0}, "LAK": {"100 T nm": 1.9, "1000 T nm": 46.0}, "HSE06": {"100 T nm": 1.9, "1000 T nm": 37.0}}, "longitudinal_mean": {"r²SCAN": {"100 T nm": 0.97, "1000 T nm": 17.0}, "PBEsol": {"100 T nm": 1.2, "1000 T nm": 16.0}, "LAK": {"100 T nm": 0.98, "1000 T nm": 18.0}, "HSE06": {"100 T nm": 1.1, "1000 T nm": 17.0}}}, "Fermi_surface": {"r²SCAN": {"rho_lambda_1e-16_ohm_m2": 37.2, "mean_speed_1e5_m_s": 1.22, "ballistic_conductance_1e15_S_m2": {"(001)": 0.195, "(110)": 0.203, "(111)": 0.202}}, "PBEsol": {"rho_lambda_1e-16_ohm_m2": 69.5, "mean_speed_1e5_m_s": 0.945, "ballistic_conductance_1e15_S_m2": {"(001)": 0.104, "(110)": 0.108, "(111)": 0.109}}, "LAK": {"rho_lambda_1e-16_ohm_m2": 29.3, "mean_speed_1e5_m_s": 1.39, "ballistic_conductance_1e15_S_m2": {"(001)": 0.247, "(110)": 0.258, "(111)": 0.257}}, "HSE06": {"rho_lambda_1e-16_ohm_m2": 25.9, "mean_speed_1e5_m_s": 1.93, "ballistic_conductance_1e15_S_m2": {"(001)": 0.282, "(110)": 0.291, "(111)": 0.29}}}, "at_0_K": {"Hall_coefficient_1e-10_m3_C": {"r²SCAN": {"equal_mean_free_paths": -9.53, "equal_relaxation_times": 7.4}, "PBEsol": {"equal_mean_free_paths": -99.4, "equal_relaxation_times": -14.6}}, "largest_change_of_a_component_with_finer_meshes_and_sheets_in_r²SCAN": {"equal_mean_free_paths": {"1e-10_m3_C": 0.024, "percent_of_the_largest_component": 0.3}, "equal_relaxation_times": {"1e-10_m3_C": 0.025, "percent_of_the_largest_component": 0.3}}}, "copper_calculated_likewise": {"Hall_coefficient_at_295_K_1e-10_m3_C": {"with_the_phonons'_scattering": {"r²SCAN": -0.399, "PBEsol": -0.389, "RPBE": -0.477}, "equal_mean_free_paths": {"r²SCAN": -0.357, "PBEsol": -0.358, "LAK": -0.35, "HSE06": -0.375}, "equal_relaxation_times": {"r²SCAN": -0.452, "PBEsol": -0.453, "LAK": -0.444, "HSE06": -0.472}}, "transverse_magnetoresistance_at_100_T_nm_percent": {"r²SCAN": 0.027, "PBEsol": 0.027, "LAK": 0.027, "HSE06": 0.028}}, "structure_in_r²SCAN": {"conventional_cell": {"lengths_A": [12.065, 12.065, 12.065], "angles_deg": [90.0, 90.0, 90.0]}, "primitive_vectors_A": [[0.0, 6.0325, 6.0325], [6.0325, 0.0, 6.0325], [6.0325, 6.0325, 0.0]], "fractional_sites": [["Sc", 0.625, 0.625, 0.625], ["Sc", 0.625, 0.625, 0.125], ["Sc", 0.625, 0.125, 0.625], ["Sc", 0.125, 0.625, 0.625], ["Sc", 0.436, 0.064, 0.064], ["Sc", 0.064, 0.436, 0.436], ["Sc", 0.064, 0.436, 0.064], ["Sc", 0.436, 0.064, 0.436], ["Sc", 0.064, 0.064, 0.436], ["Sc", 0.436, 0.436, 0.064], ["Sc", 0.814, 0.186, 0.814], ["Sc", 0.186, 0.814, 0.186], ["Sc", 0.186, 0.814, 0.814], ["Sc", 0.814, 0.186, 0.186], ["Sc", 0.186, 0.186, 0.814], ["Sc", 0.814, 0.814, 0.186], ["Ni", 0.8346, 0.8346, 0.8346], ["Ni", 0.8346, 0.8346, 0.4961], ["Ni", 0.8346, 0.4961, 0.8346], ["Ni", 0.4961, 0.8346, 0.8346], ["Ni", 0.4154, 0.4154, 0.7539], ["Ni", 0.4154, 0.4154, 0.4154], ["Ni", 0.4154, 0.7539, 0.4154], ["Ni", 0.7539, 0.4154, 0.4154]]}, "notes_on_the_results": {"doubts": ["In HSE06 the program warned of a possible lower state, with a gap or unpaired spins, though true metals can get that warning too. None was searched for.", "In r²SCAN its bands' parts of the mean Hall coefficient for equal paths nearly cancel, so unequal scattering could change even its sign.", "In HSE06 the Hall tensor's terms change sharply with energy, which our row of energies may not resolve, so at 295 K it may be 10% off or more."]}, "run_times": ["relaxation of the crystal in our DFT code, with no result as it ran out of memory: 211 s on 32 vCPUs (AMD EPYC).", "r²SCAN relaxation of the crystal, with a search for lower electronic states, in our DFT code (24 atoms): 70 s on one H100.", "r²SCAN Fermi sheets at 295 K, with their orbits in a magnetic field, in our DFT code, in which at least one calculation stopped for want of memory: 116 s on 16 vCPUs (AMD EPYC).", "r²SCAN Fermi sheets at 295 K, with their orbits in a magnetic field, in our DFT code (24 atoms): 109 s on 16 vCPUs (AMD EPYC).", "r²SCAN Fermi sheets at 0 K, with their orbits in a magnetic field, in our DFT code, 2 runs (24 atoms): 77 to 126 s each on 16 vCPUs (AMD EPYC, Intel Xeon).", "PBEsol Fermi sheets at 295 K, with their orbits in a magnetic field, in our DFT code, in which at least one calculation stopped for want of memory: 146 s on 16 vCPUs (AMD EPYC 9755).", "PBEsol Fermi sheets at 295 K, with their orbits in a magnetic field, in our DFT code (24 atoms): 82 s on 16 vCPUs (AMD EPYC 9755).", "PBEsol Fermi sheets at 0 K, with their orbits in a magnetic field, in our DFT code (24 atoms): 42 s on 16 vCPUs (AMD EPYC 9755).", "LAK Fermi sheets at 295 K, with their orbits in a magnetic field, in our DFT code, in which at least one calculation stopped for want of memory: 221 s on 16 vCPUs (Intel Xeon).", "LAK Fermi sheets at 295 K, with their orbits in a magnetic field, in our DFT code (24 atoms): 105 s on 16 vCPUs (Intel Xeon).", "HSE06 Fermi sheets at 295 K, with their orbits in a magnetic field, in our DFT code (24 atoms): 542 s on 16 vCPUs (Intel Xeon).", "r²SCAN Fermi sheets at 295 K, for the sum over their triangles, in our DFT code, 2 runs (24 atoms): 378 to 379 s each on 16 vCPUs (AMD EPYC, Intel Xeon).", "PBEsol Fermi sheets at 295 K, for the sum over their triangles, in our DFT code, in which at least one calculation stopped for want of memory, 2 runs: 167 s each on 16 vCPUs (AMD EPYC).", "PBEsol Fermi sheets at 295 K, for the sum over their triangles, in our DFT code, 2 runs (24 atoms): 465 to 1,621 s each on 32 vCPUs (Intel Xeon).", "LAK Fermi sheets at 295 K, for the sum over their triangles, in our DFT code, 2 runs (24 atoms): 538 to 901 s each on 16 vCPUs (Intel Xeon).", "HSE06 Fermi sheets at 295 K, for the sum over their triangles, in our DFT code (24 atoms): 607 s on 16 vCPUs (AMD EPYC)."]}